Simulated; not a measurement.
{"formula": "HoBi2O4Cl", "space_group": "P4/mmm", "property": "Seebeck coefficient against doping and temperature", "of": {"carriers": "holes"}, "method": {"name": "Boltzmann equation at a constant relaxation time, on HSE06's bands without spin–orbit coupling, as our own script fitted them to its levels and r²SCAN's", "program": "Our DFT code and BoltzTraP2 26.3.1", "known_error": "In our only tests with gaps over 1 eV in r²SCAN, on three oxides and TiCoSb, whose gaps reach 2.2 eV, it fell short of all 14 measured coefficients, typically by a third. Those tests were with spin–orbit coupling."}, "notes": ["BoltzTraP2 interpolated the bands from 192 k-points that symmetry leaves distinct, and misses further points near the edges by about 1 meV.", "Each mass is that of one parabolic band with as many holes and the same conductivity or Seebeck coefficient.", "The values without an axis are for grains of all orientations side by side.", "While one sign of carrier conducts, the coefficient depends on how the relaxation time changes with energy, and not on its length. The second set of values has scattering in proportion to the density of states, which in doped crystals missed measurements by more, nearly always falling short, and sometimes had the wrong sign.", "Doping only moves the Fermi level in the static crystal's bands, which is crude at 10²¹ per cm³. Phonon drag and polarons are left out, and whether the crystal can be so doped or so heated isn't calculated.", "The remaining notes are on the crystal's structure and ground state.", "Ho is calculated as trivalent, with its 4f electrons held in the core, so their moment and levels are left out. Its PAW file is pslibrary's, regenerated with an added f projector that was set by agreement with VASP.", "The gap in r²SCAN is typically 20 to 30% too narrow, by our tests.", "With spin–orbit coupling a gap in r²SCAN is usually too narrow, so it needn't be nearer the real one than the gap without.", "The ground state's values with spin–orbit coupling are our DFT code's without it, plus the changes that VASP finds in r²SCAN, since our DFT code can't add it with our PAW files that hold 4f electrons in the core."], "caution": "Some of these results are doubtful; see the notes after them.", "values": {"net_doping_per_cm3": [1e+18, 1e+19, 1e+20, 1e+21], "seebeck_coefficient_microvolt_per_K": {"300 K": [562, 364, 178, 65], "600 K": [665, 467, 275, 123], "900 K": [731, 533, 338, 163]}, "seebeck_coefficient_with_scattering_by_density_of_states_microvolt_per_K": {"300 K": [508, 312, 132, 0], "600 K": [595, 397, 204, 42], "900 K": [654, 456, 261, 92]}, "seebeck_coefficient_by_axis_microvolt_per_K": {"a": {"300 K": [560, 363, 177, 63], "600 K": [664, 466, 274, 124], "900 K": [733, 535, 340, 167]}, "c": {"300 K": [565, 368, 182, 71], "600 K": [669, 471, 278, 121], "900 K": [727, 529, 333, 152]}}, "conductivity_over_relaxation_time_1e18_per_ohm_m_s": {"300 K": [0.03, 0.3, 2.9, 24], "600 K": [0.026, 0.26, 2.6, 21], "900 K": [0.022, 0.22, 2.1, 18]}, "conductivity_over_relaxation_time_by_axis_1e18_per_ohm_m_s": {"a": {"300 K": [0.033, 0.33, 3.2, 26], "600 K": [0.029, 0.29, 2.8, 23], "900 K": [0.024, 0.24, 2.3, 20]}, "c": {"300 K": [0.024, 0.24, 2.4, 21], "600 K": [0.022, 0.22, 2.1, 18], "900 K": [0.018, 0.18, 1.8, 15]}}, "fermi_level_below_the_valence_band_top_eV": {"300 K": [-0.1, -0.04, 0.03, 0.18], "600 K": [-0.27, -0.15, -0.02, 0.15], "900 K": [-0.47, -0.29, -0.1, 0.11]}, "conductivity_mass_in_electron_masses": {"300 K": [0.94, 0.94, 0.96, 1.2], "600 K": [1.1, 1.1, 1.1, 1.3], "900 K": [1.3, 1.3, 1.3, 1.5]}, "seebeck_mass_in_electron_masses": {"300 K": [1.7, 1.7, 1.7, 2.2], "600 K": [1.9, 1.9, 1.9, 2.3], "900 K": [2.1, 2.1, 2.1, 2.3]}, "highest_power_factor_over_relaxation_time_1e10_W_per_m_K2_s": {"300 K": 10, "600 K": 32, "900 K": 49}, "doping_at_that_power_factor_per_cm3": {"300 K": 1e+21, "600 K": 1e+21, "900 K": 1e+21}, "seebeck_coefficient_at_that_power_factor_microvolt_per_K": {"300 K": 65, "600 K": 123, "900 K": 163}, "with_a_coefficient_of_at_least_100_microvolt_per_K": {"highest_power_factor_over_relaxation_time_1e10_W_per_m_K2_s": {"300 K": 9.8}, "doping_at_that_power_factor_per_cm3": {"300 K": 2e+20}, "seebeck_coefficient_at_that_power_factor_microvolt_per_K": {"300 K": 135}}, "gap_of_these_bands_eV": 2.43}, "structure": {"cell": {"a": 3.848, "c": 8.965}, "sites": [["Ho", "1a", 0, 0, 0], ["Bi", "2h", 0.5, 0.5, 0.2766], ["O", "4i", 0, 0.5, 0.1523], ["Cl", "1b", 0, 0, 0.5]], "relaxed_in": "r²SCAN", "starting_structure": "a measured one from the Crystallography Open Database"}, "ground_state": {"method": "r²SCAN", "program": "our DFT code", "energy_above_hull_meV_per_atom": 0, "magnetic_order_without_4f_moments": "none"}, "notes_on_the_results": {"notes": ["The bands are r²SCAN's, corrected by a fit to HSE06's own levels at 60 k-points. Near the edges the fit misses a point that is left out of it by about 3 meV, on average.", "The bands have a gap of 2.43 eV, against a gap of 1.90 eV in r²SCAN. The 4f electrons of Ho are held in the core. That leaves out their moments, which would scatter the carriers, and their levels, which may lie in the gap and trap them.", "Within 0.3 eV of their top, the valence bands have maxima at R (2 valleys) and at a point near k = (0.2, 0, 0) (4 valleys, 0.22 eV lower). Here k is in the reciprocal axes of the conventional cell. Valleys with a barrier of under 15 meV between them count as one.", "These bands leave out spin–orbit coupling, which our DFT code can't give with the PAW files that we made to hold 4f in the core. It would change the coefficient wherever it splits or moves a band's edge. In VASP's r²SCAN, the bands have a gap of 1.73 eV with it, and a gap of 1.88 eV without.", "The highest power factor is sought among the dopings of 10¹⁷ to 10²¹ per cm³ that give the coefficient the carriers' own sign, and leave the Fermi level within 0.5 eV of the gap. At 300, 600 and 900 K it is still rising at one of those limits. At 300 K its coefficient is under 100 μV/K in size, so the carriers' own conduction of heat would leave a poor thermoelectric.", "The remaining notes are on the crystal's structure and ground state.", "The ground state's band edges weren't searched for again with spin–orbit coupling, so its gap with that may be too wide."]}, "run_times": {"this_property": ["Our DFT code, r²SCAN single point with band energies, 4 runs (8 atoms, 72 k-points): from 7 s (bands at 12 k-points) to 16 s (bands at 156 k-points) on 4 vCPUs (AMD EPYC), summing to 45 s.", "Gaussian-process model of a hybrid's correction to the bands, 3 runs: 1 to 2 s each on 4 vCPUs (AMD EPYC), summing to 5 s.", "Our DFT code, HSE06 single point with band energies, 2 runs (8 atoms, 75 k-points, light settings): 2.2 min (bands at 20 k-points) and 3.1 min (bands at 28 k-points) on 16 vCPUs (AMD EPYC).", "BoltzTraP2, band interpolation and Boltzmann transport (8 atoms, 5 bands, 192 irreducible k-points): 5 s on 4 vCPUs (AMD EPYC).", "BoltzTraP2, band interpolation and search for valleys (8 atoms, 5 bands, 192 irreducible k-points): 3 s on 4 vCPUs (AMD EPYC).", "Together these used 90 vCPU-minutes."]}}